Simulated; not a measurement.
{"series": "Two layers of InSe, parallel", "what_changes": "the density of added electrons", "about": "These values are gathered from the members' own records, and the series may have further members that aren't given here. A pair of members is compared in the methods that have both. The methods disagree on it if two put it in opposite orders, each by more than any stated margin, and it's otherwise too close to tell if one is within that margin. Signs are counted likewise. A percentage is null where the mean size is within the margin. Agreement between methods doesn't show that they're right.", "quantities": [{"quantity": "the potential's step in the first hollow (AbbA BccB), in mV", "methods_and_checks": ["Plane-wave PAW DFT in VASP, for free-standing layers with static nuclei, each in its method's own structure. Each layer's type of structure is assumed, and it may never have been made in that form. A stacking's letters are its planes' sites from the bottom, with capitals for the anions and a space between layers. A step is the electrostatic potential in the vacuum above less that below. With carriers, r²SCAN+rVV10's steps are 38% off those measured in bilayers over one gate, and mostly too high. The atoms are held."], "members": [{"member": "−3×10¹³ electrons/cm²", "r²SCAN+rVV10": -2.8, "LDA": -13.2}, {"member": "−1×10¹³ electrons/cm²", "r²SCAN+rVV10": -1.8, "LDA": -13.9}, {"member": "−0.3×10¹³ electrons/cm²", "r²SCAN+rVV10": -1.3, "LDA": -14.2}, {"member": "0×10¹³ electrons/cm²", "r²SCAN+rVV10": -1.1, "LDA": -14.4}, {"member": "+0.3×10¹³ electrons/cm²", "r²SCAN+rVV10": -2.4, "LDA": -15.6}, {"member": "+1×10¹³ electrons/cm²", "r²SCAN+rVV10": -4.8, "LDA": -18.1}, {"member": "+3×10¹³ electrons/cm²", "r²SCAN+rVV10": -9.6, "LDA": -23.1}], "agreement": {"margin": 0.5, "all methods": {"on_each_member's_sign": {"agree": 7, "disagree": 0}, "on_each_pair's_order": {"agree": 14, "too_close_to_tell": 4}}, "LDA against r²SCAN+rVV10": {"on_each_member's_sign": {"agree": 7, "disagree": 0}, "on_each_pair's_order": {"agree": 14, "too_close_to_tell": 4}, "mean_difference": -12.7, "mean_absolute_difference_as_percent_of_the_mean_size": 372.7, "mean_absolute_difference_in_changes_between_members_as_percent_of_their_mean_size": 36.1}}}, {"quantity": "the energy of the bridge over the first hollow (AbbA BccB), in meV per cell"}]}